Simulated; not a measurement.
{"formula": "Ni", "space_group": "Fm-3m", "property": "relaxed structure and ground state", "method": {"name": "optB86b-vdW", "program": "VASP 6.6.1", "in_general": "The crystal is relaxed with density functional theory in VASP, a plane-wave PAW code, using optB86b-vdW, a nonlocal van der Waals functional, with spin. DFT starts from a learned potential's guess (PET-MAD or PET-OMat) where that lies near the starting structure, and from the starting structure too where the guess goes far. A few collinear magnetic orders are tried wherever a moment survives, and the relaxation keeps the starting symmetry unless such an order lowers it. All this is at 0 K, for perfectly ordered crystals, without zero-point energy, spin–orbit coupling or a Hubbard U. VASP gives the energies, forces and stresses, and our own optimiser moves the atoms and the cell, with the stress corrected for the finite cutoff.", "caveats": ["This functional's exchange is a GGA's, which makes a magnetic insulator's gap far too narrow, or closes it. In our test rev-vdW-DF2 gave NiCl₂ 1.0 eV, where HSE06 gave 4.2."]}, "notes": ["This functional's exchange is a GGA's, which makes a magnetic insulator's gap far too narrow, or closes it. In our test rev-vdW-DF2 gave NiCl₂ 1.0 eV, where HSE06 gave 4.2."], "values": {"volume_Å3_per_atom": 10.63, "density_g_per_cm3": 9.17, "formation_energy_eV_per_atom": 0.0, "band_gap_eV": 0.0, "magnetic_order": "ferromagnetic", "net_spin_moment_μB_per_formula_unit": 0.64, "largest_atomic_spin_moment_μB": 0.68}, "structure": {"cell": {"a": 3.49}, "sites": [["Ni", "4a", 0, 0, 0]], "relaxed_in": "optB86b-vdW", "starting_structure": "a measured one from the Crystallography Open Database", "before_relaxation": {"space_group": "Fm-3m", "cell": {"a": 3.524}, "sites": [["Ni", "4a", 0, 0, 0]]}}, "measured": ["Measured at 293 K: a = 3.524 Å (Suh et al., Journal of Materials Science, 1988; COD 9013024). The relaxed volume is 2.9% smaller."], "notes_on_the_results": {"notes": ["Relaxed Ni: space group Fm-3m, 1 atom in the primitive cell, 10.63 Å³ per atom, 9.17 g/cm³", "Neighbours: Ni has 12 Ni at 2.47 Å [cuboctahedron].", "Formation energy: 0.000 eV per atom, from ferromagnetic fcc Ni (space group Fm-3m).", "Magnetism: ferromagnetic, with a net moment of 0.64 μB per formula unit (μ₀M = 0.704 T). The moments within atomic spheres, whose radii are about 0.4 of each atom's shortest bond and so grow with it, are Ni 0.68 μB.", "This is the lowest state found from eight collinear starts. On the structure relaxed from parallel spins, rougher runs with fewer k-points give the states these energies in meV per Ni, by the share of Ni–Ni pairs that are opposed: parallel, 0; 1/4 at 2.47 Å (0.5 μB on Ni), +46; no moments, +54; half at 2.47 Å (0.2 μB on Ni), +57. With each relaxed and with the full k-points, the best other state lies 57 meV per Ni higher. An order that turns over less often, as with two layers up and two down, or unevenly, as with one spin in four, lies closer to parallel spins, at +46 meV per Ni in the rougher runs, but isn't counted as the best other state. The list leaves out further states, from +57 up.", "Band gap (optB86b-vdW): none, so it is a metal. The density of states at the Fermi level, averaged over about 0.1 eV, is 1.67 per eV per atom. Its spin polarisation is 80%, in favour of the minority spin."]}, "run_times": {"this_calculation": ["VASP, optB86b-vdW single point, 10 runs (light settings): from 6 s (1 atom, 15×15×15 k-mesh) to 90 s (4 atoms, 1,024 k-points, spin-polarised) on 16 vCPUs, summing to 6.8 min.", "The learned potential PET-OMat, finite-difference Hessian to precondition DFT's relaxation, 3 runs (1 atom): 9 to 12 s each on 4 vCPUs (Intel Xeon), summing to 30 s.", "VASP, optB86b-vdW relaxation, 3 runs (1 atom, 3 steps): from 43 s (22×22×22 k-mesh) to 68 s (22×22×22 k-mesh, spin-polarised) on 16 vCPUs, summing to 2.8 min.", "VASP, optB86b-vdW single point with band energies (1 atom, 22×22×22 k-mesh, bands at 298 k-points, spin-polarised): 36 s on 16 vCPUs (AMD EPYC).", "Together these used 2.8 vCPU-hours."]}}